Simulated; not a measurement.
{"formula": "Sc2Fe3Si", "space_group": "R-3m", "property": "magnetic ground state among collinear orders", "method": {"name": "r²SCAN", "program": "dft", "known_error": "On metals of V to Ni other than oxides and halides in our tests, it told rightly whether a magnet has a net moment or is an antiferromagnet in 82 of 96, made strong magnets' net moments 14% too large on average, and gave moments to 13 of 22 that have no magnetic order. Its competing phases and elements may have used any of our builds. Put on one zero, their energies agreed within 0.13 meV per atom in nine of ten, but about one magnetic run in fifty ended in another state."}, "notes": ["The moments are spins alone, and a site's is that within a sphere whose radius is about 0.4 of its atom's shortest bond.", "r²SCAN puts the magnetic metals Cr, Fe and Co too low in energy beside many of their compounds, so one that has been made can seem unstable, most of all where that element is among its competing phases.", "Plain r²SCAN's moments in the antiferromagnetic metals that we tested were about right where the measured ones are large, but 1 to 2 μB too high where those are about 2 μB or less. Plain r²SCAN also gives moments, small or large, to many metals that have no magnetic order."], "caution": "Some of these results are doubtful; see the notes after them.", "structure": {"cell": {"a": 4.986, "c": 12.122}, "sites": [["Sc", "6c", 0, 0, 0.3768], ["Fe", "9d", 0.5, 0, 0.5], ["Si", "3a", 0, 0, 0]], "relaxed_in": "r²SCAN", "starting_structure": "a calculated one from the Alexandria database"}, "values": {"magnetic_order": "antiferromagnetic", "kind_of_order_is_decided_in_this_method": true, "net_moment_μB_per_formula_unit": 0.0, "site_moments_μB": {"Sc": [0.22, -0.22], "Fe": [2.35, -2.35]}, "list_of_orders": [{"order": "the ground state's order (spins opposed in none of the Fe–Fe pairs at 2.49 Å, all at 4.28 Å and none at 4.32 Å)", "energy_meV_per_magnetic_atom": -31}, {"order": "parallel spins on Fe with Sc opposed", "energy_meV_per_magnetic_atom": 0}, {"order": "spins opposed in 1/3 of the Fe–Fe pairs at 2.49 Å, 2/3 at 4.28 Å and 2/3 at 4.32 Å", "energy_meV_per_magnetic_atom": 129}, {"order": "spins opposed in 1/3 of the Fe–Fe pairs at 2.49 Å, 1/3 at 4.28 Å and 2/3 at 4.32 Å", "energy_meV_per_magnetic_atom": 152}]}, "ground_state": {"method": "r²SCAN", "program": "dft", "energy_above_hull_meV_per_atom": 21}, "notes_on_the_results": {"notes": ["By their coarse meshes of k-points, the list's energies can be several meV off.", "The crystal lies 21 meV per atom above another structure of this formula, one from the Materials Project in space group P6_3/mmc.", "Spins are parallel out to 2.49 Å, and opposed in all of the Fe–Fe pairs at 4.29 Å and in none at 4.32 Å. The spins form alternating (001) layers, 4.0 Å apart.", "This is the lowest state found from 15 collinear starts. The list's distances and energies, per Fe, are from rougher runs with fewer k-points, on the structure relaxed from parallel spins. With the two compared states relaxed and with the full k-points, this state lies 30 meV per Fe below the state whose large Fe spins are parallel. The list leaves out further states, from +248 up."]}}